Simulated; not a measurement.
{"formula": "Ni2Si", "space_group": "P-62m", "property": "surface energy and work function", "of": {"face": "(1 1 -2 0)", "terminations": ["Ni, with 3 Si at 0.79 Å beneath it as cut", "2 Ni, with Ni at 0.62 Å beneath it as cut"]}, "method": {"name": "r²SCAN on a slab", "program": "dft", "known_error": "In our r²SCAN tests, work functions were 0.2 eV too low on average and up to 0.7 (37 faces of 16 crystals), and five elements' mean surface energies within 21% of measurement; compounds' are untested."}, "notes": ["The slab has no spin, so any moment that Ni would take up at the face is left out.", "The surface stress is rough: in our test on one face of a metal, it went from 0.8 to 1.9 N/m with the mesh and the thickness.", "The cut breaks 36.2 Ni–Si (2.28 to 2.43 Å) and 26.4 Ni–Ni (2.57 Å) bonds per nm², for the two new faces together.", "The slab's two sides differ, so its energy and stress are their means, and any pair of numbers is in the order of the terminations.", "The slab is bare and stoichiometric. A learned potential (PET-OMat) chose its cut and starting positions, from which r²SCAN relaxed it, with its middle held. A reconstruction may have been missed, and no other thickness was tried."], "structure": {"cell": {"a": 6.357, "c": 2.757}, "sites": [["Ni", "3f", 0.3764, 0, 0], ["Ni", "3g", 0.714, 0, 0.5], ["Si", "1a", 0, 0, 0], ["Si", "2d", "1/3", "2/3", 0.5]], "relaxed_in": "r²SCAN", "starting_structure": "a calculated one from the Open Quantum Materials Database", "slab": {"atoms": 36, "thickness_A": 12.7, "surface_cell": {"a": 2.76, "b": 11.01, "gamma": 90.0}}}, "values": {"mean_surface_energy_J_per_m2": 2.5, "work_function_eV": [4.91, 4.88], "mean_tensile_surface_stress_averaged_over_directions_N_per_m": 2.6, "outer_atoms_move_out_from_slab_middle_A": [{"Ni": -0.13}, {"Ni": -0.28}]}, "measured": ["Measured on Ni2Si (Pnma): work function 4.94 eV.", "Measured on Ni2Si (Pnma): work function 4.9 eV."], "ground_state": {"method": "r²SCAN", "program": "dft", "energy_above_hull_meV_per_atom": 0, "magnetic_order": "none"}, "notes_on_the_results": {"notes": ["Another cut of this face gives 2.39 J/m², as the mean of its two sides."]}, "run_times": {"this_property": ["The learned potential PET-OMat, first guess at the structure, which DFT may not use (9 atoms): 9 s on 4 vCPUs (AMD EPYC).", "The learned potential PET-OMat, screening and relaxations of candidate slabs, 3 runs (at most 112 atoms): from 56 s (1 face) to 2.3 min (9 faces) on 16 vCPUs, summing to 4.3 min.", "r²SCAN relaxation in a fixed cell, 4 runs (cell with vacuum): from 42 s (27 atoms, 84 k-points, 4 steps) to 60 s (36 atoms, 56 k-points, 4 steps) on 16 vCPUs (AMD EPYC), summing to 3.4 min.", "r²SCAN single point, 4 runs (cell with vacuum): from 47 s (36 atoms, 100 k-points) to 58 s (45 atoms, 64 k-points) on 16 vCPUs (AMD EPYC), summing to 3.5 min.", "r²SCAN single point, 3 runs (9 atoms): from 89 s (2,100 k-points) to 93 s (2,160 k-points) on 4 vCPUs (AMD EPYC), summing to 4.6 min.", "Together these used 3.3 vCPU-hours.", "These runs were for 4 cuts of its faces together."]}}